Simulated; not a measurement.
{"formula": "Sr2MgSbO6", "space_group": "Fm-3m", "property": "plasma frequency and Fermi velocity", "method": {"name": "r²SCAN", "program": "The DFT code and BoltzTraP2 26.3.1", "known_error": "In our tests on 28 metals, its plasma frequencies missed the measured ones by 13% in the median and were mostly too high, most of all in the magnets Fe and FeSn, at 1.7 and 2.6 times the measured."}, "notes": ["BoltzTraP2 interpolated the bands from 145 irreducible k-points. The sums over the Fermi surface are at 300 K, without spin–orbit coupling. The plasma frequency is Drude's, unscreened. All electrons are taken to have one mean free path λ, which isn't calculated. Correlations that make electrons heavier are left out.", "These are the figures of the magnetic order that is given, and can change much with that order.", "The remaining notes are on the crystal's structure and ground state.", "r²SCAN can give a metal moments that are too large, or that the real one lacks, and can choose the wrong order."], "caution": "The crystal's structure or ground state is in some doubt; see the notes after the results.", "structure": {"cell": {"a": 7.991}, "sites": [["Sr", "8c", 0.25, 0.25, 0.25], ["Mg", "4a", 0, 0, 0], ["Sb", "4b", 0.5, 0.5, 0.5], ["O", "24e", 0.2545, 0, 0]], "relaxed_in": "r²SCAN", "starting_structure": "a calculated one from the Open Quantum Materials Database"}, "values": {"plasma_frequency_eV": 1.94, "rms_fermi_velocity_1e5_m_per_s": 2.2, "resistivity_times_mean_free_path_1e-16_ohm_m2": 30.7, "spin_polarisation_of_current_percent": -100}, "ground_state": {"method": "r²SCAN", "program": "dft", "energy_above_hull_meV_per_atom": 38, "magnetic_order": "ferromagnetic", "kind_of_order_is_decided_in_this_method": false}, "notes_on_the_results": {"notes": ["The mean plasma frequency is 0.09 eV for the majority spin and 1.94 eV for the minority spin, which add in squares. In these sums the two spins have 0.01 and 0.38 states per eV and atom, with root-mean-square velocities of 0.83 and 2.21 × 10⁵ m/s. With one relaxation time, the current's spin polarisation is 100%, in favour of the minority spin.", "The remaining notes are on the crystal's structure and ground state.", "The magnetic order is undecided, since the lowest states are too close to rank with confidence.", "The crystal's carriers and moments are those of holes in its anions' p bands. A functional without exact exchange spreads such holes too far, and so can a hybrid on the same symmetric structure. A real crystal would probably trap them, on single anions or in bonds between two, and not be a magnetic metal."]}, "run_times": {"this_property": ["r²SCAN single point with band energies (10 atoms, 9×9×9 k-mesh, bands at 29 k-points, spin-polarised): 14 s on 4 vCPUs (AMD EPYC).", "r²SCAN single point with band energies, 4 runs (10 atoms, 9×9×9 k-mesh, spin-polarised): from 9 s (bands at 72 k-points) to 15 s (bands at 320 k-points) on 16 vCPUs (AMD EPYC), summing to 48 s.", "BoltzTraP2, band interpolation and Boltzmann transport, 3 runs (10 atoms, 9 bands): from 5 s (29 irreducible k-points) to 6 s (145 irreducible k-points) on 4 vCPUs (AMD EPYC), summing to 17 s.", "Together these used 15 vCPU-minutes."]}}